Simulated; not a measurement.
{"formula": "CoRuGa2", "space_group": "P4/mmm", "property": "magnetic ground state among collinear orders", "method": {"name": "r²SCAN", "program": "dft", "known_error": "On metals of V to Ni other than oxides and halides in our tests, it told rightly whether a magnet has a net moment or is an antiferromagnet in 82 of 96, made strong magnets' net moments 14% too large on average, and gave moments to 13 of 22 that have no magnetic order. Its competing phases and elements may have used any of our builds. Put on one zero, their energies agreed within 0.13 meV per atom in nine of ten, but about one magnetic run in fifty ended in another state."}, "notes": ["The moments are spins alone, and a site's is that within a sphere whose radius is about 0.4 of its atom's shortest bond.", "r²SCAN puts the magnetic metals Cr, Fe and Co too low in energy beside many of their compounds, so one that has been made can seem unstable, most of all where that element is among its competing phases.", "Plain r²SCAN's moments in the antiferromagnetic metals that we tested were about right where the measured ones are large, but 1 to 2 μB too high where those are about 2 μB or less. Plain r²SCAN also gives moments, small or large, to many metals that have no magnetic order."], "caution": "Some of these results are doubtful; see the notes after them.", "values": {"magnetic_order": "antiferromagnetic", "kind_of_order_is_decided_in_this_method": true, "net_moment_μB_per_formula_unit": 0.0, "site_moments_μB": {"Co": [0.93, -0.93]}, "list_of_orders": [{"order": "the ground state's order (spins opposed in none of the Co–Co pairs at 3.00 Å and half at 4.11 Å)", "energy_meV_per_magnetic_atom": -43}, {"order": "spins opposed in half of the Co–Co pairs at 3.00 Å and half at 4.11 Å", "energy_meV_per_magnetic_atom": -33}, {"order": "spins opposed in all of the Co–Co pairs at 3.00 Å and half at 4.11 Å", "energy_meV_per_magnetic_atom": -14.4}, {"order": "parallel spins (0.6 μB on Co)", "energy_meV_per_magnetic_atom": 0}]}, "structure": {"cell": {"a": 4.114, "c": 3.007}, "sites": [["Co", "1a", 0, 0, 0], ["Ru", "1c", 0.5, 0.5, 0], ["Ga", "2e", 0, 0.5, 0.5]], "relaxed_in": "r²SCAN", "starting_structure": "a calculated one from the Open Quantum Materials Database"}, "ground_state": {"method": "r²SCAN", "program": "dft", "energy_above_hull_meV_per_atom": 57}, "notes_on_the_results": {"notes": ["By their coarse meshes of k-points, the list's energies can be several meV off.", "Spins are parallel out to 3.01 Å, and opposed in half of the Co–Co pairs at 4.11 Å and in half at 5.10 Å. The spins form alternating (100) layers, 4.1 Å apart.", "This is the lowest state found from ten collinear starts. The list's distances and energies, per Co, are from rougher runs with fewer k-points, on the structure relaxed from parallel spins. With the two compared states relaxed and with the full k-points, this state lies 40 meV per Co below parallel spins. The list leaves out further states, from +3.5 up."]}}